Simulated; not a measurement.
{"formula": "GaAlAs2", "space_group": "P-4m2", "property": "self-trapping of a carrier as a small polaron", "of": {"carrier": "electron"}, "method": {"name": "r²SCAN supercell at one k-point, searched from several distortions in PBEsol, with the carrier's self-interaction avoided by taking its energy from an orbital of the distorted, neutral cell and its forces from a run with a twentieth of it", "program": "VASP 6.6.1, with our DFT code for the permittivities", "known_error": "In 34 cases in oxides and halides, of which only three were free holes, it agreed with measurement on whether a carrier traps itself."}, "notes": ["A starting distortion around a single atom was calculated for Ga, and for no other element.", "The remaining notes are on the crystal's structure and ground state.", "The gap in r²SCAN is typically 20 to 30% too narrow, by our tests."], "caution": "Some of these results are doubtful; see the notes after them.", "values": {"trapping_energy_eV": 0.0}, "structure": {"cell": {"a": 4.013, "c": 5.668}, "sites": [["Ga", "1a", 0, 0, 0], ["Al", "1c", 0.5, 0.5, 0.5], ["As", "2g", 0, 0.5, 0.2507]], "relaxed_in": "r²SCAN", "starting_structure": "an ordered model of a disordered alloy, made by putting other elements into a structure from the Materials Project or the Crystallography Open Database and relaxing it with the learned potential PET-OMat"}, "ground_state": {"method": "r²SCAN", "program": "our DFT code", "energy_above_hull_meV_per_atom": 4, "magnetic_order": "none"}, "notes_on_the_results": {"notes": ["The supercell has 48 atoms, and its images lie 10.6 Å apart. In that cell, at one mean-value k-point, away from Γ, VASP relaxed two starting distortions with PBEsol, in which none bound the electron, and then the likeliest of them with r²SCAN. In r²SCAN, at that k-point, the undistorted cell's lowest empty orbital is 51% on Ga, 43% on As and 6% on Al, counting only what lies within spheres about the atoms, which would miss much of it if it is s-like.", "No self-trapped electron was found. From the likeliest starting structure it spread too far to count as localised in both functionals, even when the forces that it exerts on the atoms were artificially increased. So the trapping energy is given as 0. A large polaron, wider than the cell, isn't ruled out.", "Another form of this crystal is 1 meV per atom lower, so this one may be unstable to a distortion that this supercell can't hold."]}, "run_times": {"this_property": ["Our DFT code, r²SCAN single point (4 atoms, 96 k-points): 5 s on 4 vCPUs (AMD EPYC).", "Our DFT code, r²SCAN DFPT Γ-point phonons, permittivity and Born charges with their ground state (4 atoms, 150 k-points, 968-point k-mesh for the density and further k-points of its own for the field's response): 52 s on 4 vCPUs (AMD EPYC).", "pydefect, finite-size charge corrections: 2 s on 4 vCPUs (AMD EPYC)."]}}